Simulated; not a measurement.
{"formula": "LaCuOS", "space_group": "P4/nmm", "property": "a calculation that gave no result", "of": "the paramagnet's gap, local moments and mass enhancement, from its d electrons' repulsion", "method": {"name": "DFT+DMFT, starting from the crystal as relaxed in r²SCAN", "program": "Quantum ESPRESSO 7.5", "settings": {"double_counting": "fixed", "kelvin": 600, "anion_u": true}, "in_general": "Dynamical mean-field theory solves open d shells' density–density repulsion by quantum Monte Carlo, without magnetic order, spin–orbit coupling or correlations between atoms. It starts from DFT, with a fixed U lowering anions' p levels. U is from linear response (±0.5 eV), and J 70% of the atom's. Gaps are mostly within 1 eV of measurement (Fe₂O₃'s is nearly doubled), γ within about threefold. Some Mott insulators stay metallic. Its bands are r²SCAN's, or PBEsol's if that loop fails, lets a d count run away or loses a high spin. In our tests its gaps on r²SCAN's and PBEsol's bands differed by up to about 0.8 eV, either way. On r²SCAN's its γ was lower in 9 of 10 metals, typically by 15%, and so further below measurement in 8. On r²SCAN's bands over a third of the high-spin oxides of Mn, Fe and Co didn't settle, and so got no values. On PBEsol's, the fluoride MnF₂'s gap is 2 to 4 eV too narrow. Quantum ESPRESSO gives the bands and U. TRIQS gives the orbitals and lattice sums, and w2dynamics the Monte Carlo, which TRIQS repeats. Our own scripts run the loop, fit the self-energy, and derive gaps, masses and γ."}, "notes": ["Its times may leave out other runs that it had begun."], "structure": {"origin_choice": 2, "cell": {"a": 3.98, "c": 8.536}, "sites": [["La", "2c", 0.25, 0.25, 0.3515], ["Cu", "2a", 0.75, 0.25, 0], ["O", "2b", 0.75, 0.25, 0.5], ["S", "2c", 0.25, 0.25, 0.8419]], "relaxed_in": "r²SCAN", "starting_structure": "a measured one from the Crystallography Open Database"}, "notes_on_the_results": {"notes": ["In PBEsol without spin, the d shell of Cu has under 0.25 states in the nearest 1.5 eV of the filled bands or of the empty ones. That is this method's cut-off, so it finds no open shell to correlate."]}, "run_times": {"this_calculation": ["Quantum ESPRESSO, PBEsol ground state with its orbital projections (8 atoms): 14 s on 16 vCPUs (Intel Xeon)."]}}